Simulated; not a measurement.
{"material": "amorphous Ge₄₄Sb₁₉Se₃₇", "nominal_atomic_percent": {"Ge": 44.0, "Sb": 19.0, "Se": 37.0}, "how_its_cells_were_made": "A learned potential (a NEP) cooled 6 melts of about 100 atoms (starting temperature 1200 K) at 0.7 K/ps, under 0.3 GPa, and another, PET-MAD, annealed them. VASP, in r²SCAN+rVV10 without spin, then relaxed each glass's atoms and volume at 0 K. The melts were cooled under a load, which was chosen to bring six trial glasses near their measured densities. So fast a quench leaves more disorder than a real glass has, and the composition may really crystallise or unmix.", "cell": "Number 6 of 6. One cell's values scatter about the glass's.", "atoms_in_the_cell": {"Ge": 45, "Sb": 20, "Se": 38}, "structure": {"method": "A learned potential's quench, last relaxed in r²SCAN+rVV10 by our DFT code.", "cubic_cell_side_angstrom": 13.993, "positions_angstrom": {"Ge": [[8.38, 7.1, 5.59], [9.83, 3.43, 5.49], [11.29, 13.59, 12.27], [3.14, 7.14, 7.9], [5.5, 6.35, 0.75], [11.76, 1.35, 8.06], [11.74, 13.54, 9.77], [9.07, 1.11, 11.99], [8.09, 11.59, 13.07], [13.76, 10.1, 3.09], [10.11, 12.87, 1.54], [1.53, 11.97, 12.28], [11.8, 13.97, 6.01], [3.15, 0.23, 0.84], [6.75, 5.44, 10.78], [11.85, 8.3, 13.31], [7.88, 9.66, 5.76], [2.1, 11.5, 3.35], [3.59, 3.74, 12.33], [11.41, 1.86, 4.43], [8.11, 13.19, 10.03], [9.4, 5.53, 13.66], [13.86, 13.84, 12.76], [13.73, 12.15, 9.16], [8.11, 9.2, 9.87], [1.39, 8.81, 0.21], [10.45, 1.29, 2.25], [2.41, 8.13, 4.54], [0.31, 13.24, 2.91], [0.48, 1.59, 10.83], [8.16, 0.38, 6.72], [7.59, 3.75, 4.26], [2.05, 12.74, 10.04], [0.72, 0.73, 0.95], [13.62, 2.91, 4.3], [5.57, 7.47, 8.21], [3.06, 1.73, 4.18], [9.73, 6.55, 1.96], [0.85, 0.85, 4.71], [2.13, 10.48, 5.68], [1.28, 6.53, 1.4], [6.2, 11.19, 2.5], [6.86, 0.71, 2.76], [10.15, 3.17, 13.2], [5.38, 0.45, 11.9]], "Sb": [[13.75, 3.23, 8.27], [4.83, 3.76, 9.84], [13.63, 11.96, 6.46], [4.23, 13.42, 3.2], [12.88, 9.88, 10.58], [7.7, 9.55, 0.83], [6.67, 5.36, 7.01], [12.22, 5.12, 9.88], [8.79, 5.24, 9.01], [11.02, 5.83, 5.6], [13.02, 8.22, 8.15], [3.52, 9.98, 1.44], [0.68, 3.4, 1.86], [1.66, 9.34, 8.18], [1.61, 9.28, 11.54], [9.7, 12.32, 6.11], [1.95, 0.45, 7.12], [13.88, 4.96, 5.96], [0.52, 6.03, 11.52], [3.94, 12.3, 6.58]], "Se": [[13.06, 6.1, 13.79], [3.49, 2.42, 6.43], [5.6, 8.64, 13.63], [7.04, 4.94, 13.16], [10.06, 11.92, 8.79], [7.7, 13.9, 13.75], [7.68, 6.79, 3.15], [2.46, 5.32, 9.27], [0.18, 7.56, 3.6], [6.67, 11.49, 11.14], [3.43, 5.91, 13.32], [3.21, 6.21, 5.72], [4.61, 2.03, 13.85], [11.19, 5.03, 3.13], [3.73, 7.59, 2.61], [9.55, 7.62, 8.43], [6.0, 7.76, 10.59], [12.1, 12.25, 3.2], [8.42, 2.65, 2.06], [10.38, 11.3, 12.37], [5.84, 9.89, 4.48], [10.97, 8.54, 1.69], [11.68, 3.03, 11.3], [6.52, 13.58, 8.2], [9.44, 2.28, 7.76], [13.63, 10.37, 0.67], [11.88, 2.52, 0.77], [6.88, 2.21, 10.84], [12.06, 9.85, 6.36], [6.49, 9.71, 7.83], [1.15, 3.45, 12.38], [3.14, 3.65, 2.78], [3.66, 12.32, 13.44], [8.27, 12.72, 3.35], [9.9, 7.19, 12.08], [3.94, 11.64, 9.15], [6.7, 1.53, 5.2], [2.89, 1.01, 10.27]]}}, "density": {"method": "The volume that VASP's r²SCAN+rVV10 gave after the learned potential's quench.", "known_error": "It was about 4% under the measured density in 32 chalcogenide glasses and films.", "g_per_cm3": 5.28}, "thermal_conductivity": {"method": "Calculated by the harmonic theory of Allen and Feldman, in r²SCAN+rVV10 without spin, by our plane-wave PAW DFT code. That relaxed the cell's atoms again at its volume, to 0.003 eV/Å, and found its force constants by perturbation theory, at 300 eV and Γ. They were interpolated to 4×4×4 wavevectors. The long-ranged forces of the Born charges are left out in this cell, where the filled and empty levels at that k-point, which may be a defect's, lie within 0.5 eV, and the levels there are smeared by 0.05 eV. A mode's diffusivity sums its couplings to the others by the heat flux, and we gave that sum's delta function a Gaussian's standard deviation of 0.38 meV, which is four spacings of the lower half of the modes. The modes have Bose–Einstein statistics, and the structure is frozen at every temperature. Anharmonicity, the long free paths of sound waves, any electrons' heat and a film's interfaces are left out.", "known_error": "It usually reads low, and it failed its check on changes. For about 35 chalcogenide glasses and films at room temperature, it gave a median of about 0.75 of the measured value, and 0.6 to 1.15 for eight in ten. Most bulk selenides read about 0.7, as did Ge₂Sb₂Te₅, the best-measured film, while one laboratory's films and two Te-rich glasses mostly read high. It followed the changes among bulk Ge–Ga–Se glasses, but among like tellurides it did worse than assuming none. Other temperatures are unchecked, and many such glasses soften or crystallise below 600 K.", "at_300_k_w_per_m_k": 0.205, "along_x_y_and_z_at_300_k_w_per_m_k": [0.205, 0.194, 0.217], "by_temperature_w_per_m_k": {"100 K": 0.185, "150 K": 0.197, "200 K": 0.202, "250 K": 0.204, "300 K": 0.205, "400 K": 0.207, "500 K": 0.207, "600 K": 0.208}}, "run_times": ["r²SCAN+rVV10 relaxation, perturbation theory and Allen–Feldman sums in our DFT code (103 atoms): 1,040 s on 16 vCPUs (AMD EPYC)."]}